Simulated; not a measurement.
{"material": "amorphous SiO₂/largely crystalline HfO₂ with an oxide layer of 75% Lu and 25% V", "family": "dipole layers between amorphous silica and largely crystalline hafnia", "design": {"dopant": "Lu", "codopant": "V", "share": 25}, "added_cations_1e14_per_cm2": {"Lu": 5.44, "V": 1.81}, "method": "Learned potentials made this structure. NEP89 quenched the two films, and PET-MAD relaxed them, and then, with every mass set to 25 u, melted the middle of the stack at 5000 K, held it at 3200 K for 4.5 ps, cooled it to 1400 K in 9 ps and then to 100 K, and relaxed it. r²SCAN at 500 eV (PAW, Γ point, dipole correction) then relaxed it for up to 12 steps, towards 0.12 eV/Å. Atoms tagged 0 stayed where the potentials put them, and those tagged 2 moved as one body. The undoped stacks' and crystalline oxides' values were calculated beforehand in the DFT code, with the same PAW files. A threshold shift is the vacuum step of a blank, which is the same stack with a layer of HfO₂, less this stack's.", "check_against_measurements": "This method missed its check: for six elements, differences between mean shifts were 0.32 V off, where 0.25 was allowed and predicting no change gives 0.44. That supports a large change's direction, and not its size. The other quantities are unchecked. No measured shift was compared for Lu. No measured shift was compared for V.", "limits": "There is no silicon channel, gate metal or fixed charge, and the layer was put at the interface by hand. The potentials have no explicit long-range electrostatics. PET-MAD's energies favour large dipoles more than r²SCAN's do, so it probably exaggerates differences between layers. The slab's free faces can set its gap. The melt's height is fixed by an assumed volume for each oxide, which the added thickness mostly repeats.", "note": "This is one small glass. Its step scatters from glass to glass by 0.6 to 1.2 V, depending on the layer, so only the mean of many is a prediction. A state's shares are as the DFT code divides it among the atoms, and another division would give other shares.", "zero_of_the_shifts": "The blank only adds HfO₂ to HfO₂, which should shift nothing, yet its vacuum step lies 0.26 ± 0.05 V from that of the stack with no layer, for an unknown cause. So the zero of these shifts is unsure by about that much, and those from the blank were mostly more negative than the measured ones. This layer's mean shift is negative from the blank and positive from the stack with no layer, so the calculation doesn't show which way it moves a threshold.", "threshold_shift_of_all_cells_V": {"mean": -0.107, "standard_error": 0.081, "cells": 127, "mean_from_the_stack_with_no_layer": 0.166}, "r2SCAN": {"vacuum_step_hafnia_less_silica_eV": -1.892, "slab_gap_eV": 2.405, "highest_filled_state_shares": {"O": 0.9, "Si": 0.03, "Hf": 0.0, "Lu": 0.06, "V": 0.0}, "lowest_empty_state_shares": {"O": 0.27, "Si": 0.0, "Hf": 0.03, "Lu": 0.0, "V": 0.7}, "threshold_shift_V": 1.096, "largest_force_left_eV_per_angstrom": 0.116, "dopants": {"Lu": {"effective_coordination_number": 5.33, "oxygen_bond_angstrom": 2.196, "share_of_its_oxygens_on_Si": 0.34, "share_of_its_oxygens_on_Hf": 0.59}, "V": {"effective_coordination_number": 3.77, "oxygen_bond_angstrom": 1.735, "share_of_its_oxygens_on_Si": 0.0, "share_of_its_oxygens_on_Hf": 0.5}}, "Si_O_Si_bridges": 43, "oxygens_on_one_Si": 11, "O_O_bonds": 0}, "structure_from_the_learned_potentials": {"cell_angstrom": [10.5, 10.5, 29.0], "elements": "O Si O O Si O O O Si O O O Si Si O O Si O O Si Si Si O O O O O O O Si Si O O Si O Si Si O Si O O O O O O O Si O O Si O Si O Si O Si O O O Si O O O Si O O Si Si O O O O O O Hf O O Hf O Hf O Hf O O Hf O O O O O O Hf O O Hf Hf O O Hf O Hf O O O O O O Hf Hf Hf O Hf O Hf Hf O Hf O O O O Hf O O O Hf Hf O O Hf O O O Hf O O Hf O O O Hf O O O O Lu O Lu Lu V O O Lu V O Lu O O O O O O O O O Lu", "tags": "1110100111100111100000000110110111001101000010001111101001101001000010112221222212112121221121211111221121111122211211221122122112221211122212211111111111111111111111", "positions_angstrom": [[0.54, 8.25, 12.089], [9.851, 9.32, 11.806], [5.995, 6.199, 8.944], [5.727, 4.44, 7.185], [3.011, 8.111, 10.801], [9.86, 3.636, 5.786], [4.069, 10.345, 7.524], [7.646, 7.779, 10.33], [0.648, 1.537, 11.808], [6.823, 3.823, 9.516], [4.403, 7.854, 10.013], [3.89, 1.062, 5.182], [5.192, 7.603, 5.97], [6.13, 0.927, 10.772], [0.957, 5.246, 10.148], [3.263, 5.712, 8.95], [1.703, 6.204, 9.125], [2.062, 2.992, 5.534], [9.553, 6.292, 5.944], [6.739, 4.906, 8.343], [4.602, 10.347, 5.979], [10.162, 10.208, 6.412], [0.714, 2.523, 7.722], [4.682, 3.587, 5.098], [3.867, 2.398, 7.44], [8.486, 8.865, 12.539], [2.248, 1.32, 12.239], [0.279, 1.008, 5.614], [8.916, 2.298, 9.051], [8.505, 8.633, 9.244], [3.622, 2.554, 5.821], [7.508, 6.448, 16.975], [4.802, 1.194, 11.696], [7.112, 8.53, 11.69], [6.201, 0.14, 6.147], [4.479, 6.776, 8.813], [1.458, 7.559, 13.279], [0.549, 1.583, 10.21], [4.22, 1.172, 8.466], [3.134, 1.205, 9.672], [7.399, 4.626, 5.21], [4.439, 8.884, 5.272], [8.222, 4.952, 7.657], [5.248, 6.187, 5.175], [5.659, 1.15, 9.216], [1.017, 6.368, 7.651], [5.783, 4.693, 5.593], [9.318, 7.638, 8.279], [2.584, 8.481, 14.128], [8.454, 5.152, 16.659], [3.063, 9.646, 11.257], [3.353, 0.711, 11.201], [10.315, 0.279, 12.383], [8.778, 4.847, 6.11], [6.541, 9.924, 11.095], [7.301, 9.563, 6.649], [8.658, 9.953, 5.87], [0.482, 2.863, 12.726], [2.914, 7.234, 12.17], [10.303, 7.266, 7.035], [7.35, 1.895, 11.132], [10.142, 0.188, 7.966], [4.367, 7.405, 7.34], [8.06, 3.064, 10.232], [7.586, 9.566, 8.252], [0.325, 8.695, 6.381], [10.347, 1.604, 8.733], [0.586, 2.57, 6.106], [8.883, 4.043, 11.163], [6.732, 8.081, 6.247], [9.54, 9.468, 10.215], [1.839, 7.731, 9.746], [8.731, 9.481, 21.888], [5.231, 6.758, 22.087], [1.732, 8.232, 23.473], [0.75, 10.062, 16.077], [3.473, 1.836, 23.897], [10.478, 0.396, 22.367], [5.224, 4.228, 21.89], [10.478, 5.644, 22.374], [9.155, 4.971, 18.212], [5.233, 8.231, 23.478], [6.836, 3.117, 19.254], [2.735, 7.309, 16.655], [6.979, 0.394, 22.374], [3.019, 0.883, 15.661], [6.977, 1.834, 23.902], [9.374, 10.033, 17.673], [10.481, 9.527, 23.84], [1.729, 6.757, 22.085], [10.453, 5.296, 20.342], [8.946, 3.635, 19.721], [1.728, 1.508, 22.081], [10.41, 10.43, 20.211], [8.725, 2.98, 23.478], [1.772, 9.912, 19.63], [3.063, 9.775, 17.972], [4.639, 5.582, 14.911], [6.876, 2.315, 17.255], [4.929, 3.061, 16.643], [1.726, 2.98, 23.474], [6.984, 9.527, 23.85], [3.506, 3.079, 19.248], [6.84, 5.592, 20.205], [3.481, 7.088, 23.897], [4.81, 9.003, 15.51], [8.966, 2.063, 18.104], [5.194, 4.248, 19.735], [2.727, 9.372, 15.978], [3.283, 6.78, 18.496], [10.478, 1.833, 23.898], [3.479, 5.644, 22.372], [8.73, 6.758, 22.086], [6.473, 9.741, 16.358], [1.78, 4.033, 19.82], [8.728, 1.511, 22.085], [10.437, 6.71, 18.942], [3.402, 5.47, 20.264], [3.483, 9.53, 23.848], [10.482, 7.085, 23.901], [1.603, 5.384, 18.284], [8.623, 9.678, 19.587], [5.236, 9.478, 21.892], [5.229, 1.507, 22.088], [7.259, 0.966, 15.91], [8.732, 8.231, 23.475], [6.978, 5.643, 22.375], [0.203, 2.84, 19.925], [8.72, 7.666, 19.467], [3.478, 0.394, 22.371], [6.969, 4.276, 23.852], [1.735, 9.479, 21.887], [3.408, 0.33, 20.269], [5.225, 2.982, 23.476], [5.035, 5.57, 18.22], [1.587, 7.892, 19.365], [9.744, 8.728, 15.92], [8.72, 4.23, 21.894], [6.983, 7.084, 23.902], [1.726, 4.229, 21.891], [6.661, 6.934, 18.683], [10.471, 4.276, 23.848], [3.474, 4.279, 23.848], [7.089, 0.217, 20.27], [1.289, 1.138, 18.246], [3.526, 1.55, 17.638], [3.97, 3.087, 14.009], [4.541, 7.472, 13.902], [5.235, 9.913, 19.578], [4.131, 4.029, 15.351], [0.31, 7.793, 14.565], [1.27, 5.902, 13.489], [0.107, 4.813, 11.92], [10.365, 1.127, 17.288], [7.866, 8.801, 15.417], [1.058, 5.92, 15.734], [5.476, 0.734, 17.851], [9.62, 5.21, 15.583], [6.063, 7.782, 12.606], [10.372, 7.272, 17.08], [4.829, 7.859, 19.223], [2.408, 4.023, 15.759], [7.495, 3.914, 16.358], [0.211, 2.061, 15.962], [6.898, 8.986, 18.246], [1.944, 2.261, 14.461]]}, "structure_after_r2SCAN": {"cell_angstrom": [10.5, 10.5, 29.0], "elements": "O Si O O Si O O O Si O O O Si Si O O Si O O Si Si Si O O O O O O O Si Si O O Si O Si Si O Si O O O O O O O Si O O Si O Si O Si O Si O O O Si O O O Si O O Si Si O O O O O O Hf O O Hf O Hf O Hf O O Hf O O O O O O Hf O O Hf Hf O O Hf O Hf O O O O O O Hf Hf Hf O Hf O Hf Hf O Hf O O O O Hf O O O Hf Hf O O Hf O O O Hf O O Hf O O O Hf O O O O Lu O Lu Lu V O O Lu V O Lu O O O O O O O O O Lu", "tags": "1110100111100111100000000110110111001101000010001111101001101001000010112221222212112121221121211111221121111122211211221122122112221211122212211111111111111111111111", "positions_angstrom": [[0.413, 8.16, 11.979], [9.784, 9.308, 11.771], [5.995, 6.199, 8.951], [5.727, 4.44, 7.185], [2.973, 8.117, 10.783], [9.86, 3.636, 5.786], [4.069, 10.345, 7.524], [7.628, 7.774, 10.337], [0.619, 1.506, 11.782], [6.784, 3.796, 9.492], [4.376, 7.855, 10.016], [3.89, 1.062, 5.182], [5.192, 7.603, 5.97], [6.103, 0.927, 10.767], [0.944, 5.253, 10.131], [3.261, 5.714, 8.956], [1.704, 6.209, 9.113], [2.062, 2.992, 5.534], [9.553, 6.292, 5.944], [6.739, 4.906, 8.343], [4.602, 10.347, 5.979], [10.162, 10.208, 6.412], [0.714, 2.523, 7.722], [4.682, 3.587, 5.098], [3.867, 2.398, 7.44], [8.419, 8.904, 12.538], [2.213, 1.351, 12.221], [0.279, 1.008, 5.614], [8.908, 2.284, 9.048], [8.483, 8.624, 9.236], [3.622, 2.554, 5.821], [7.098, 6.521, 16.83], [4.776, 1.182, 11.698], [7.049, 8.533, 11.68], [6.201, 0.14, 6.147], [4.479, 6.776, 8.813], [1.299, 7.56, 13.227], [0.546, 1.545, 10.196], [4.22, 1.172, 8.466], [3.124, 1.18, 9.664], [7.399, 4.626, 5.21], [4.439, 8.884, 5.272], [8.222, 4.952, 7.657], [5.248, 6.187, 5.175], [5.653, 1.168, 9.214], [1.017, 6.368, 7.651], [5.783, 4.693, 5.593], [9.318, 7.638, 8.279], [2.365, 8.546, 14.045], [8.07, 5.238, 16.513], [3.012, 9.646, 11.279], [3.322, 0.713, 11.2], [10.332, 0.226, 12.381], [8.778, 4.847, 6.11], [6.494, 9.916, 11.06], [7.301, 9.563, 6.649], [8.658, 9.953, 5.87], [0.36, 2.842, 12.664], [2.82, 7.231, 12.148], [10.303, 7.266, 7.035], [7.334, 1.884, 11.128], [10.142, 0.188, 7.966], [4.367, 7.405, 7.34], [8.022, 3.043, 10.202], [7.586, 9.566, 8.252], [0.325, 8.695, 6.381], [10.347, 1.604, 8.733], [0.586, 2.57, 6.106], [8.826, 4.061, 11.108], [6.732, 8.081, 6.247], [9.483, 9.503, 10.196], [1.819, 7.744, 9.713], [8.297, 9.609, 21.759], [4.798, 6.886, 21.958], [1.298, 8.361, 23.344], [0.414, 10.135, 15.985], [3.039, 1.965, 23.768], [10.044, 0.524, 22.238], [4.791, 4.357, 21.762], [10.044, 5.773, 22.245], [8.741, 5.086, 18.084], [4.8, 8.36, 23.349], [6.444, 3.258, 19.15], [2.343, 7.416, 16.578], [6.545, 0.522, 22.245], [2.696, 0.971, 15.6], [6.543, 1.962, 23.773], [8.961, 10.131, 17.499], [10.048, 9.656, 23.711], [1.295, 6.886, 21.956], [10.022, 5.421, 20.213], [8.536, 3.767, 19.604], [1.294, 1.637, 21.952], [9.986, 10.537, 20.077], [8.292, 3.109, 23.349], [1.354, 10.022, 19.509], [2.704, 9.868, 17.889], [4.342, 5.703, 14.892], [6.528, 2.412, 17.153], [4.564, 3.183, 16.643], [1.292, 3.108, 23.345], [6.551, 9.656, 23.721], [3.082, 3.212, 19.152], [6.404, 5.735, 20.082], [3.047, 7.216, 23.768], [4.486, 9.105, 15.454], [8.575, 2.149, 17.994], [4.78, 4.368, 19.597], [2.397, 9.456, 15.879], [2.883, 6.908, 18.413], [10.044, 1.961, 23.769], [3.045, 5.773, 22.243], [8.296, 6.887, 21.957], [6.153, 9.859, 16.246], [1.351, 4.162, 19.694], [8.294, 1.639, 21.956], [10.016, 6.832, 18.799], [2.978, 5.6, 20.142], [3.05, 9.658, 23.72], [10.049, 7.214, 23.772], [1.178, 5.507, 18.151], [8.207, 9.794, 19.444], [4.803, 9.607, 21.763], [4.795, 1.635, 21.959], [6.883, 1.096, 15.778], [8.298, 8.36, 23.346], [6.544, 5.772, 22.246], [-0.208, 2.964, 19.796], [8.322, 7.787, 19.35], [3.044, 0.523, 22.242], [6.535, 4.404, 23.723], [1.301, 9.608, 21.758], [2.984, 0.465, 20.141], [4.792, 3.11, 23.348], [4.616, 5.68, 18.085], [1.158, 8.01, 19.246], [9.41, 8.815, 15.712], [8.286, 4.359, 21.765], [6.549, 7.212, 23.774], [1.292, 4.357, 21.762], [6.26, 7.031, 18.53], [10.037, 4.404, 23.719], [3.04, 4.408, 23.72], [6.676, 0.323, 20.143], [0.89, 1.228, 18.134], [3.165, 1.642, 17.582], [3.695, 3.205, 14.006], [4.369, 7.569, 13.833], [4.812, 9.999, 19.459], [3.822, 4.165, 15.34], [0.079, 7.848, 14.451], [1.148, 5.917, 13.498], [0.023, 4.843, 11.874], [9.976, 1.204, 17.159], [7.503, 8.885, 15.293], [0.734, 5.999, 15.705], [5.122, 0.848, 17.762], [9.282, 5.288, 15.486], [5.982, 7.808, 12.596], [9.945, 7.395, 16.943], [4.431, 7.953, 19.123], [2.09, 4.12, 15.742], [7.116, 3.998, 16.209], [-0.152, 2.132, 15.843], [6.499, 9.077, 18.13], [1.68, 2.384, 14.432]]}, "run_times": ["melt and quench of 2 cells with the learned potential PET-MAD, 64 runs (166 atoms): 2,154 to 5,784 s each on 4 vCPUs (AMD EPYC, Intel Xeon).", "r²SCAN relaxation, 128 runs (166 atoms): 105 to 1,331 s each on 16 vCPUs (AMD EPYC, Intel Xeon).", "HSE06 single point, 4 runs (166 atoms): 448 to 877 s each on 16 vCPUs (AMD EPYC, Intel Xeon)."]}